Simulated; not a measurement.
{"material": "amorphous SiO₂/largely crystalline HfO₂ with an oxide layer of 50% W and 50% Zr, at 10.9×10¹⁴ cations/cm²", "family": "thinner and thicker dipole layers between amorphous silica and largely crystalline hafnia", "design": {"dopant": "Zr", "codopant": "W", "share": 50, "cations": 12}, "added_cations_1e14_per_cm2": {"W": 5.44, "Zr": 5.44}, "method": "Learned potentials made this structure. NEP89 quenched the two films, and PET-MAD relaxed them, and then, with every mass set to 25 u, melted the middle of the stack at 5000 K, held it at 3200 K for 4.5 ps, cooled it to 1400 K in 9 ps and then to 100 K, and relaxed it. r²SCAN at 500 eV (PAW, Γ point, dipole correction) then relaxed it for up to 12 steps, towards 0.12 eV/Å. Atoms tagged 0 stayed where the potentials put them, and those tagged 2 moved as one body. The undoped stacks' and crystalline oxides' values were calculated beforehand in the DFT code, with the same PAW files. A threshold shift is the vacuum step of a blank, which is the same stack with a layer of HfO₂, less this stack's. The blank's layer has as many cations as this one. What HSE06 adds to the blank is taken from a blank with eight. No cell was tested for whether bonds still join the silica to the hafnia.", "check_against_measurements": "At this dose the method failed its check. With La, Al and Y, mean shifts from the blank were 0.37 V off, where predicting no shift gives 0.29, though the three came out in the measured order. From the stack with no layer, which wasn't the check's zero, they were 0.20 V off. The measured values were interpolated or scaled from other doses, and the other elements and quantities are unchecked at this one. No measured shift was compared for W. No measured shift was compared for Zr.", "limits": "There is no silicon channel, gate metal or fixed charge, and the layer was put at the interface by hand. The potentials have no explicit long-range electrostatics. PET-MAD's energies favour large dipoles more than r²SCAN's do, so it probably exaggerates differences between layers. The slab's free faces can set its gap. The melt's height is fixed by an assumed volume for each oxide, which the added thickness mostly repeats.", "note": "This is one small glass. Its step scatters from glass to glass by 0.6 to 1.2 V, depending on the layer, so only the mean of many is a prediction. A state's shares are as the DFT code divides it among the atoms, and another division would give other shares.", "zero_of_the_shifts": "The blank only adds HfO₂ to HfO₂, which should shift nothing, yet its vacuum step lies 0.41 ± 0.05 V from that of the stack with no layer, for an unknown cause. So the zero of these shifts is unsure by about that much, and those from the blank were mostly more negative than the measured ones. This layer's mean shift is negative from the blank and positive from the stack with no layer, so the calculation doesn't show which way it moves a threshold.", "threshold_shift_of_all_cells_V": {"mean": -0.16, "standard_error": 0.068, "cells": 128, "mean_from_the_stack_with_no_layer": 0.25}, "r2SCAN": {"vacuum_step_hafnia_less_silica_eV": -1.647, "slab_gap_eV": 3.244, "highest_filled_state_shares": {"Si": 0.0, "O": 0.95, "Hf": 0.03, "Zr": 0.01, "W": 0.01}, "lowest_empty_state_shares": {"Si": 0.0, "O": 0.38, "Hf": 0.0, "Zr": 0.06, "W": 0.56}, "threshold_shift_V": 0.942, "largest_force_left_eV_per_angstrom": 0.085, "dopants": {"W": {"effective_coordination_number": 4.47, "oxygen_bond_angstrom": 1.831, "share_of_its_oxygens_on_Si": 0.15, "share_of_its_oxygens_on_Hf": 0.26}, "Zr": {"effective_coordination_number": 5.13, "oxygen_bond_angstrom": 2.072, "share_of_its_oxygens_on_Si": 0.2, "share_of_its_oxygens_on_Hf": 0.33}}, "Si_O_Si_bridges": 43, "oxygens_on_one_Si": 10, "O_O_bonds": 0}, "structure_from_the_learned_potentials": {"cell_angstrom": [10.5, 10.5, 32.0], "elements": "Si Si O O Si O Si O O O O O Si O O O Si O O O O Si O O Si O O O O O Si O O O O O O Si O O Si O O O Si O O O O O O Si O Si O O O Si O Si Si O Si Si Si Si Si O Si O Si O O O O Hf O Hf O O Hf O O Hf Hf Hf O Hf Hf O Hf O O O O O O O O Hf Hf O O O Hf Hf O Hf O O O O O Hf O O Hf Hf O O O Hf O O O O O Hf O O O Hf Hf O O O O Hf Hf Hf O O O O O O O O O O O O O Zr O W O O O O O O O Zr W Zr O Zr W W O O O O O O O O Zr O W W O O Zr O", "tags": "111011001010100101001111001110011000111011100111001000000111101000000110222122221111121121111222212122212212221121122211112111211122212211212121111111111111111111111111111111111111111111", "positions_angstrom": [[9.818, 8.004, 11.752], [0.135, 4.237, 11.756], [9.54, 7.535, 10.231], [8.092, 8.083, 7.95], [0.09, 2.382, 9.172], [6.818, 0.31, 16.195], [3.524, 4.917, 7.976], [3.116, 3.634, 7.032], [1.64, 9.938, 10.389], [4.098, 6.416, 5.484], [3.874, 3.484, 11.562], [0.769, 2.7, 6.055], [0.329, 0.171, 10.963], [2.774, 8.664, 6.454], [2.64, 6.227, 7.617], [8.759, 7.716, 12.917], [5.498, 5.743, 6.116], [0.074, 3.292, 10.467], [1.29, 6.825, 5.528], [4.812, 10.078, 6.048], [3.842, 8.626, 10.514], [3.125, 4.885, 11.166], [9.458, 5.309, 11.45], [3.704, 0.822, 10.933], [6.309, 0.128, 6.242], [5.06, 5.32, 7.623], [9.584, 1.12, 14.596], [3.717, 6.296, 11.779], [3.236, 4.796, 9.555], [6.863, 2.955, 7.686], [2.055, 2.389, 7.011], [5.18, 2.249, 9.419], [1.618, 4.866, 11.772], [10.346, 6.828, 7.869], [1.585, 2.335, 8.569], [8.13, 5.674, 8.964], [0.544, 1.168, 12.227], [7.395, 2.205, 11.304], [0.468, 5.913, 15.028], [6.619, 6.899, 6.06], [9.872, 1.828, 13.164], [10.191, 0.907, 9.668], [5.463, 8.174, 12.51], [3.594, 10.123, 8.483], [2.75, 7.057, 6.223], [3.115, 8.812, 13.014], [7.523, 3.721, 10.766], [7.574, 1.363, 9.926], [6.418, 1.572, 5.483], [9.166, 7.465, 5.628], [5.915, 1.953, 11.912], [3.431, 10.082, 6.877], [10.021, 4.987, 6.118], [7.791, 7.989, 6.343], [2.642, 0.963, 6.513], [6.151, 4.342, 5.509], [6.517, 0.387, 7.827], [3.989, 7.91, 11.947], [9.817, 9.593, 11.565], [3.215, 10.042, 10.054], [4.613, 2.162, 10.953], [9.66, 3.036, 8.038], [8.014, 5.242, 10.616], [9.029, 7.041, 8.79], [10.364, 6.546, 6.258], [6.956, 3.012, 6.052], [6.589, 1.735, 8.713], [8.534, 3.008, 5.656], [9.867, 3.431, 6.463], [10.28, 3.418, 13.125], [6.009, 9.389, 15.794], [7.341, 9.453, 5.79], [5.97, 7.386, 26.511], [8.362, 9.135, 24.504], [3.162, 0.385, 26.458], [1.426, 9.51, 18.275], [5.641, 2.136, 24.7], [9.779, 0.382, 24.989], [5.969, 0.386, 26.511], [3.113, 9.136, 24.501], [0.633, 7.648, 20.856], [1.142, 0.72, 19.33], [1.235, 2.34, 21.539], [2.894, 2.071, 22.429], [10.143, 1.945, 18.66], [7.114, 9.135, 26.088], [0.475, 7.896, 18.88], [8.339, 1.996, 22.284], [4.528, 7.386, 24.984], [9.311, 1.55, 20.556], [3.111, 9.146, 22.371], [2.307, 10.476, 16.389], [7.249, 7.264, 22.421], [5.641, 5.635, 24.699], [3.112, 2.137, 24.502], [0.72, 0.382, 26.514], [3.112, 5.639, 24.502], [4.153, 2.067, 20.758], [8.41, 3.886, 26.463], [8.923, 5.643, 22.207], [1.866, 5.633, 26.089], [5.969, 3.887, 26.513], [0.39, 9.134, 24.701], [0.517, 5.662, 21.64], [7.115, 5.635, 26.089], [1.865, 2.133, 26.089], [9.796, 9.19, 20.973], [7.114, 2.134, 26.089], [0.72, 3.884, 26.517], [3.161, 3.885, 26.457], [4.756, 9.152, 21.086], [4.265, 7.267, 22.809], [8.362, 2.136, 24.505], [5.641, 7.277, 21.253], [5.732, 8.566, 17.201], [3.162, 7.386, 26.46], [9.778, 7.383, 24.989], [4.529, 3.886, 24.985], [0.962, 9.638, 14.172], [9.234, 3.766, 22.824], [6.108, 0.602, 19.214], [2.468, 5.814, 22.383], [0.39, 5.633, 24.702], [7.218, 8.431, 20.187], [8.307, 2.271, 17.891], [9.695, 7.446, 22.84], [0.389, 2.134, 24.704], [5.59, 0.535, 21.127], [3.607, 4.011, 22.538], [1.875, 0.234, 22.775], [0.722, 7.383, 26.514], [1.866, 9.132, 26.088], [9.778, 3.883, 24.99], [2.948, 1.068, 14.179], [8.411, 7.386, 26.464], [8.411, 0.384, 26.462], [7.174, 0.124, 22.235], [8.363, 8.992, 22.345], [4.529, 0.387, 24.986], [0.524, 0.437, 21.303], [5.64, 9.136, 24.698], [9.593, 0.404, 22.901], [8.362, 5.637, 24.504], [7.707, 6.413, 17.902], [3.055, 8.389, 18.131], [7.027, 6.169, 11.468], [6.487, 2.515, 21.641], [1.775, 3.713, 15.162], [8.197, 9.073, 17.69], [6.612, 3.825, 16.673], [8.453, 1.73, 12.384], [4.558, 9.568, 15.145], [2.764, 6.585, 20.524], [3.415, 6.561, 18.572], [1.895, 9.287, 20.656], [5.135, 3.736, 20.539], [1.752, 7.676, 22.694], [5.671, 5.191, 21.429], [4.323, 3.48, 15.025], [10.235, 0.147, 17.303], [6.194, 5.647, 14.448], [1.151, 2.751, 17.301], [10.03, 3.85, 19.146], [6.312, 1.752, 17.688], [0.623, 7.621, 14.499], [6.91, 7.158, 13.232], [4.448, 5.736, 16.812], [8.301, 4.458, 18.56], [5.375, 4.688, 15.73], [0.795, 4.476, 16.48], [4.345, 0.468, 22.848], [9.52, 4.538, 16.692], [3.913, 4.447, 19.491], [2.2, 7.843, 15.316], [7.107, 8.65, 14.881], [0.665, 7.488, 12.601], [4.353, 2.018, 17.205], [1.765, 5.525, 17.525], [8.985, 10.168, 15.902], [8.288, 5.44, 20.387], [7.028, 7.971, 18.417], [2.733, 9.838, 14.57], [6.387, 3.527, 19.224], [5.359, 6.962, 19.224], [2.799, 2.061, 16.045], [9.816, 8.314, 15.541]]}, "structure_after_r2SCAN": {"cell_angstrom": [10.5, 10.5, 32.0], "elements": "Si Si O O Si O Si O O O O O Si O O O Si O O O O Si O O Si O O O O O Si O O O O O O Si O O Si O O O Si O O O O O O Si O Si O O O Si O Si Si O Si Si Si Si Si O Si O Si O O O O Hf O Hf O O Hf O O Hf Hf Hf O Hf Hf O Hf O O O O O O O O Hf Hf O O O Hf Hf O Hf O O O O O Hf O O Hf Hf O O O Hf O O O O O Hf O O O Hf Hf O O O O Hf Hf Hf O O O O O O O O O O O O O Zr O W O O O O O O O Zr W Zr O Zr W W O O O O O O O O Zr O W W O O Zr O", "tags": "111011001010100101001111001110011000111011100111001000000111101000000110222122221111121121111222212122212212221121122211112111211122212211212121111111111111111111111111111111111111111111", "positions_angstrom": [[9.941, 7.958, 11.704], [0.179, 4.177, 11.729], [9.565, 7.522, 10.211], [8.092, 8.083, 7.95], [0.086, 2.334, 9.153], [6.9, 0.198, 15.998], [3.524, 4.917, 7.976], [3.116, 3.634, 7.032], [1.682, 9.846, 10.388], [4.098, 6.416, 5.484], [3.883, 3.373, 11.542], [0.769, 2.7, 6.055], [0.368, 0.111, 10.918], [2.774, 8.664, 6.454], [2.64, 6.227, 7.617], [9.009, 7.576, 12.961], [5.498, 5.743, 6.116], [0.052, 3.204, 10.471], [1.29, 6.825, 5.528], [4.812, 10.078, 6.048], [3.91, 8.504, 10.418], [3.172, 4.788, 11.148], [9.525, 5.262, 11.397], [3.781, 0.684, 10.955], [6.309, 0.128, 6.242], [5.06, 5.32, 7.623], [9.68, 1.048, 14.521], [3.831, 6.171, 11.748], [3.25, 4.74, 9.542], [6.863, 2.955, 7.686], [2.055, 2.389, 7.011], [5.185, 2.198, 9.431], [1.665, 4.786, 11.741], [10.346, 6.828, 7.869], [1.585, 2.335, 8.569], [8.13, 5.674, 8.964], [0.593, 1.132, 12.158], [7.425, 2.188, 11.294], [0.563, 5.767, 14.767], [6.619, 6.899, 6.06], [9.925, 1.78, 13.106], [10.232, 0.829, 9.609], [5.576, 8.094, 12.422], [3.594, 10.123, 8.483], [2.75, 7.057, 6.223], [3.202, 8.666, 12.877], [7.504, 3.729, 10.821], [7.624, 1.398, 9.892], [6.418, 1.572, 5.483], [9.166, 7.465, 5.628], [5.958, 1.878, 11.905], [3.431, 10.082, 6.877], [10.021, 4.987, 6.118], [7.791, 7.989, 6.343], [2.642, 0.963, 6.513], [6.151, 4.342, 5.509], [6.517, 0.387, 7.827], [4.115, 7.783, 11.844], [9.848, 9.551, 11.553], [3.258, 9.94, 10.046], [4.64, 2.055, 10.966], [9.66, 3.036, 8.038], [8.072, 5.21, 10.588], [9.029, 7.041, 8.79], [10.364, 6.546, 6.258], [6.956, 3.012, 6.052], [6.589, 1.735, 8.713], [8.534, 3.008, 5.656], [9.867, 3.431, 6.463], [10.323, 3.373, 13.108], [6.095, 9.295, 15.596], [7.341, 9.453, 5.79], [6.062, 7.107, 26.174], [8.454, 8.856, 24.167], [3.254, 0.106, 26.122], [1.576, 9.31, 18.023], [5.733, 1.857, 24.364], [9.871, 0.103, 24.653], [6.061, 0.107, 26.175], [3.204, 8.858, 24.165], [0.74, 7.384, 20.512], [1.302, 0.545, 19.067], [1.323, 2.113, 21.295], [3.009, 1.803, 22.101], [10.294, 1.752, 18.375], [7.205, 8.856, 25.752], [0.603, 7.684, 18.547], [8.433, 1.73, 21.963], [4.62, 7.107, 24.648], [9.436, 1.337, 20.244], [3.216, 8.865, 22.031], [2.442, 10.367, 16.189], [7.352, 7.006, 22.141], [5.733, 5.356, 24.362], [3.204, 1.858, 24.166], [0.812, 0.103, 26.178], [3.204, 5.36, 24.166], [4.259, 1.798, 20.436], [8.502, 3.607, 26.127], [9.035, 5.375, 21.877], [1.957, 5.354, 25.753], [6.061, 3.608, 26.176], [0.482, 8.855, 24.365], [0.624, 5.387, 21.31], [7.207, 5.356, 25.753], [1.957, 1.854, 25.753], [9.921, 8.944, 20.647], [7.206, 1.855, 25.753], [0.812, 3.604, 26.181], [3.252, 3.606, 26.121], [4.869, 8.884, 20.769], [4.361, 6.991, 22.476], [8.454, 1.858, 24.168], [5.771, 7.01, 20.956], [5.839, 8.378, 16.939], [3.254, 7.107, 26.124], [9.869, 7.104, 24.653], [4.621, 3.607, 24.649], [1.032, 9.536, 13.977], [9.318, 3.501, 22.493], [6.222, 0.361, 18.91], [2.558, 5.539, 22.052], [0.482, 5.354, 24.366], [7.351, 8.175, 19.928], [8.444, 2.083, 17.625], [9.805, 7.181, 22.493], [0.481, 1.855, 24.368], [5.692, 0.269, 20.814], [3.765, 3.739, 22.202], [1.994, -0.039, 22.433], [0.813, 7.104, 26.178], [1.958, 8.853, 25.752], [9.87, 3.604, 24.654], [3.045, 0.93, 13.948], [8.503, 7.107, 26.127], [8.503, 0.105, 26.125], [7.29, -0.138, 21.894], [8.47, 8.723, 22.001], [4.621, 0.108, 24.65], [0.626, 0.194, 20.997], [5.732, 8.857, 24.362], [9.691, 0.139, 22.57], [8.454, 5.358, 24.168], [7.844, 6.235, 17.558], [3.206, 8.188, 17.845], [7.139, 6.216, 11.4], [6.581, 2.249, 21.338], [2.024, 3.661, 14.92], [8.281, 8.926, 17.484], [6.798, 3.68, 16.424], [8.498, 1.695, 12.348], [4.661, 9.465, 14.93], [2.861, 6.346, 20.202], [3.523, 6.358, 18.265], [2.005, 9.029, 20.314], [5.236, 3.497, 20.279], [1.856, 7.399, 22.361], [5.818, 4.941, 21.158], [4.566, 3.26, 14.682], [10.36, -0.053, 17.106], [6.337, 5.575, 14.278], [1.248, 2.56, 16.947], [10.185, 3.685, 18.781], [6.432, 1.618, 17.475], [0.674, 7.496, 14.316], [7.061, 7.13, 13.162], [4.522, 5.454, 16.553], [8.435, 4.266, 18.212], [5.532, 4.488, 15.469], [0.905, 4.314, 16.197], [4.451, 0.187, 22.524], [9.618, 4.347, 16.33], [4.028, 4.216, 19.234], [2.24, 7.736, 15.155], [7.266, 8.619, 14.709], [0.843, 7.434, 12.408], [4.493, 1.948, 16.956], [1.817, 5.356, 17.298], [9.06, 10.022, 15.73], [8.406, 5.236, 20.053], [7.138, 7.759, 18.142], [2.798, 9.713, 14.389], [6.508, 3.325, 18.96], [5.49, 6.737, 18.926], [2.964, 1.964, 15.772], [9.942, 8.186, 15.437]]}, "run_times": ["melt and quench of 2 cells with the learned potential PET-MAD, 64 runs (186 atoms): 4,592 to 6,851 s each on 4 vCPUs (AMD EPYC).", "r²SCAN relaxation, 128 runs (186 atoms): 148 to 1,033 s each on 16 vCPUs (AMD EPYC, Intel Xeon).", "HSE06 single point, 4 runs (186 atoms): 611 to 1,264 s each on 16 vCPUs (AMD EPYC, Intel Xeon)."]}